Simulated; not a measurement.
{"formula": "CaPdH3", "space_group": "Pm-3m", "property": "optical response and colour of a metal", "method": {"name": "r²SCAN", "program": "dft", "known_error": "In our tests on 21 metals, its reflectance near 633 nm missed the measured one by 4 percentage points in the median, but by 19 to 28 in copper, TiN and AuAl₂, and in an earlier test by 38 in VN."}, "notes": ["The spectrum is that of independent particles, without local fields or spin–orbit coupling. The free electrons' damping isn't calculated, but taken as 0.1 eV. The transitions between bands are smeared by 0.1 eV, and their lifetimes, which would smooth peaks and dips, are left out.", "A reflectance is a flat surface's at normal incidence, and the colour is that of its mirror reflection in daylight. They and ε are means over polarisations. The film is free-standing and has that mean ε, and the sunlight is AM1.5G. The sphere is far smaller than the wavelength, and a value for a range is a mean over photon energy.", "The lowest plasmon is taken as the first energy at which ε₁ rises through zero with an ε₂ under 2, or under 5 if that zero is sharp. The strongest peak of energy loss can lie far higher. Over 8 eV ε₁ often grazes zero, so the plasmon can be many eV wide, and another zero could have counted. Its energy hasn't been tested against measurement."], "values": {"unscreened_plasma_energy_of_free_electrons_eV": 5.76, "lowest_plasmon_eV": 11.35, "interband_onset_eV": null, "reflectance_percent": {"450 nm": 22, "550 nm": 24, "633 nm": 64, "650 nm": 75}, "permittivity_at_633_nm": {"ε1": -2.5, "ε2": 1.4}, "interband_ε2": {"0.5 eV": 8.0, "0.75 eV": 20, "1 eV": 6.6, "1.25 eV": 2.5, "1.5 eV": 1.2, "2 eV": 1.2, "3 eV": 3.9, "5 eV": 5.2}, "plasmonic_quality_−ε1/ε2_at_633_nm": 1.8, "colour_CIELAB": {"L*": 62, "a*": 25, "b*": 13, "C*": 28}, "sunlight_absorbed_by_an_opaque_piece_percent": 35, "daylight_through_a_10_nm_film_percent": 74, "absorption_of_a_small_sphere_in_water_um2_per_um3": {"400 to 700 nm": 47, "700 to 1350 nm": 5.7}, "mean_interband_ε2_from_800_to_2500_nm": 8.2}, "structure": {"cell": {"a": 3.7}, "sites": [["Ca", "1a", 0, 0, 0], ["Pd", "1b", 0.5, 0.5, 0.5], ["H", "3c", 0, 0.5, 0.5]], "relaxed_in": "r²SCAN", "starting_structure": "a calculated one from the Materials Project"}, "ground_state": {"method": "r²SCAN", "program": "dft", "energy_above_hull_meV_per_atom": 0, "magnetic_order": "none"}, "notes_on_the_results": {"notes": ["The mean ε₁ first rises through zero at 2.28 eV, but with an ε₂ of 3.1 that is too damped to count as a plasmon. With such a loss a zero counts only if its width is under a fifth of its energy, and this one's width is 2.02 eV. The lowest zero that is sharp, or has little loss, is the plasmon at 11.35 eV.", "Up to 8 eV, the mean ε₂ of the transitions between bands has local peaks of 20 at 0.7 eV, 4.0 at 2.9 eV, 5.2 at 5.0 eV and 5.4 at 6.0 eV. It is already over 1 at 0.3 eV, the lowest energy that is looked at, so no onset is given. But it falls under 1 higher up. Counting only energies below 5 eV, it stays there longest from 1.56 eV, and that stretch ends at 1.96 eV. A clear window, in which it stays under 1 just above the plasmon, is looked for only where the plasmon lies under 5 eV.", "Between 0.5 and 5 eV, a small sphere of it in water absorbs with its most prominent peak at 1.89 eV, where its cross-section for each volume is 170 μm² per μm³ and ε is −3.6 + 1.2i. The sphere's plasmon needs ε₁ near −3.5 and a small ε₂."]}, "run_times": {"this_property": ["r²SCAN single point with independent-particle optics (5 atoms, 1,372 k-points, 44 bands, k·p interpolation between the k-points): 18 s on 4 vCPUs (Intel Xeon)."]}}